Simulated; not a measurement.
{"formula": "Sb2Se3", "space_group": "R-3m", "property": "relaxed structure and formation energy", "method": {"name": "r²SCAN+rVV10", "program": "dft", "known_error": "On layered crystals in our tests, it missed measured formation enthalpies by 0.08 eV per atom and volumes by 1.9% on average. Its competing phases and elements may have used one too. Put on one zero, their energies agreed within 0.13 meV per atom in nine of ten, but about one magnetic run in fifty ended in another state."}, "notes": ["A learned potential took the relaxation's first steps, and DFT finished it. No distortion of lower symmetry was looked for, except any that an order of spins or orbitals brings, so the crystal may be unstable against one.", "The hull is built from a list of measured and predicted phases of these elements, in the same method. Most of those were relaxed by a learned potential and then loosely by DFT, which in a few left the potential's cell as it was.", "A label such as Se1 counts that element's sites, in the structure's order.", "The formation energy is relative to rhombohedral Sb and trigonal Se.", "With spin–orbit coupling a gap in r²SCAN+rVV10 is usually too narrow, so it needn't be nearer the real one than the gap without."], "caution": "Some of these results are doubtful; see the notes after them.", "structure": {"cell": {"a": 4.03, "c": 28.992}, "sites": [["Sb", "6c", 0, 0, 0.3981], ["Se", "3a", 0, 0, 0], ["Se", "6c", 0, 0, 0.2153]], "relaxed_in": "r²SCAN+rVV10", "before_relaxation": {"source": "a calculated one from the Open Quantum Materials Database", "space_group": "R-3m", "cell": {"a": 4.061, "c": 30.302}, "sites": [["Sb", "6c", 0, 0, 0.3955], ["Se", "3a", 0, 0, 0], ["Se", "6c", 0, 0, 0.2198]]}}, "values": {"formation_energy_eV_per_atom": -0.272, "energy_above_hull_meV_per_atom": 17, "cohesive_energy_eV_per_atom": 3.01, "band_gap_eV": 0.15, "gap_is_direct": true, "least_direct_gap_eV": 0.15, "density_g_per_cm3": 5.87, "volume_Å3_per_atom": 27.18, "magnetic_order": "none", "formation_energy_with_spin_orbit_eV_per_atom": -0.263, "band_gap_with_spin_orbit_eV": 0.0, "states_at_fermi_level_with_spin_orbit_per_eV_per_atom": 0.0, "dimensions_of_bonding": 2, "is_polar": false, "nearest_neighbours_Å": {"Sb–Se": 2.79}, "neighbours": {"Sb": "6 Se (3 at 2.79 and 3 at 2.99 Å) [SbSe₆ octahedron, angles 85 to 92°]", "Se1": "6 Sb at 2.99 Å", "Se2": "3 Sb at 2.79 Å"}, "lowest_mixture_of_other_formulas": [{"formula": "SbSe2", "space_group": "C2/m", "share_of_atoms": 0.514, "formation_energy_eV_per_atom": -0.242, "structure_is_by_analogy": true}, {"formula": "Sb8Se9", "space_group": "R-3m", "share_of_atoms": 0.486, "formation_energy_eV_per_atom": -0.235, "structure_is_by_analogy": true}], "energy_above_that_mixture_meV_per_atom": -33}, "measured": ["Measured on Sb2Se3 (Pnma): band gap 1.2 eV (300 K).", "Measured on Sb2Se3 (orthorhombic, Pnma): band gap 1.2 eV (0 K, approximate).", "Measured on Sb2Se3 (Pnma): band gap 1.15 eV.", "Measured on Sb2Se3 (Pnma): cohesive energy 2.82 eV per atom (heats of formation).", "Measured on Sb2Se3 (orthorhombic, Pnma): density 5.81 g/cm³ (298 K).", "Measured on Sb2Se3 (Pnma): density 5.81 g/cm³ (300 K).", "Measured on Sb2Se3 (orthorhombic, Pnma): density 5.81 g/cm³.", "Measured on Sb2Se3 (Pnma): formation enthalpy -127.7 kJ/mol (298 K).", "Measured on Sb2Se3 (Pnma): formation enthalpy -128 kJ/mol, or -0.265 eV per atom (at 298.15 K, by direct synthesis calorimetry).", "Measured on Sb2Se3 (Pnma): formation enthalpy -128 kJ/mol (at 298.15 K, by direct synthesis calorimetry).", "Measured on Sb2Se3 (orthorhombic, Pnma): smallest direct gap 1.17 eV (298 K).", "Measured on Sb2Se3 (phase not stated): smallest direct gap 1.17 eV (polycrystal, stoichiometric).", "Measured on Sb2Se3 (Pnma): volume 26.92 Å³/atom (diffraction)."], "notes_on_the_results": {"notes": ["The values with spin–orbit coupling rest on a further run, with no atom moved. All the others leave it out. The states at the Fermi level that it has with the coupling are averaged over about 0.1 eV, and the mesh of k-points doesn't resolve so few.", "With a gap as narrow as this crystal's, r²SCAN+rVV10 can put the wrong valley lowest, as it does in Ge.", "Through its 6 Se, Sb shares edges with 9 Sb, and corners with 3 Sb (Sb–Se–Sb 180°).", "The strongest bonds, judged by their lengths, form layers, and the shortest contact between those is Se–Se at 3.66 Å.", "The crystal lies 17 meV per atom above another structure of this formula, a measured one (COD 1537807) in space group Pnma, whose strongest bonds, judged by their lengths, form chains. That structure has a formation energy of −0.289 eV per atom and 27.5 Å³ per atom, and is listed with 20 atoms in its primitive cell. On its own mesh of k-points, that structure's gap is 1.1 eV in r²SCAN+rVV10.", "The relaxed crystal is itself among the listed phases, one built by analogy with a form of Bi₂Se₃.", "No moments survive from a start with parallel spins.", "The band gap is direct, at Γ.", "With spin–orbit coupling any gap is at most 0.04 eV.", "In r²SCAN+rVV10, a gap as narrow as this crystal's is often half the real one, or less."]}, "run_times": {"relaxation_and_ground_state": ["The learned potential PET-MAD, first guess at the structure, which DFT may not use (5 atoms): 12 s on 4 vCPUs (AMD EPYC).", "r²SCAN+rVV10 single point, 4 runs (5 atoms, 100 k-points): from 4 s (light settings) to 7 s (spin-polarised) on 4 vCPUs (AMD EPYC), summing to 21 s.", "r²SCAN+rVV10 relaxation (5 atoms, 144 k-points, 7 steps): 9 s on 4 vCPUs (AMD EPYC).", "r²SCAN+rVV10 relaxation (5 atoms, 392 k-points, 5 steps): 7 s on 16 vCPUs (AMD EPYC).", "r²SCAN+rVV10 single point with band energies, 3 runs (5 atoms, 200 k-points): from 5 s (bands at 3 k-points) to 8 s (bands at 104 k-points) on 4 vCPUs (AMD EPYC), summing to 19 s.", "r²SCAN+rVV10+SOC single point with band energies (5 atoms, 100 k-points, bands at 8 k-points): 10 s on 4 vCPUs (AMD EPYC).", "r²SCAN+rVV10+SOC single point with density of states (5 atoms, 147 k-points, 1,176-point k-mesh for the density of states): 27 s on 16 vCPUs (AMD EPYC).", "Together these used 14 vCPU-minutes."]}}